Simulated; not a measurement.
{"formula": "Zr5Ti5Ge6", "space_group": "Amm2", "property": "relaxed structure and formation energy", "method": {"name": "r²SCAN", "program": "dft", "known_error": "On alloys and other crystals with few anions or none in our tests, it missed measured formation enthalpies by 0.05 eV per atom and volumes by 1.5% on average. Its competing phases and elements may have used any of our builds. Put on one zero, their energies agreed within 0.13 meV per atom in nine of ten, but about one magnetic run in fifty ended in another state."}, "notes": ["A learned potential took the relaxation's first steps, and DFT finished it. No distortion of lower symmetry was looked for, except any that an order of spins or orbitals brings, so the crystal may be unstable against one.", "The hull is built from a list of measured and predicted phases of these elements, in the same method. Most of those were relaxed by a learned potential and then loosely by DFT, which in a few left the potential's cell as it was.", "In our tests the cohesive energies of 22 transition metals missed by 0.4 eV per atom on average, and a compound carries its elements' errors in proportion.", "The states at the Fermi level are averaged over about 0.1 eV.", "A label such as Zr1 counts that element's sites, in the structure's order.", "The formation energy is relative to ω-Zr (lower in r²SCAN than its usual form), ω-Ti (lower in r²SCAN than its usual form) and diamond Ge.", "Our list of phases has no other structure of this formula, so none was compared."], "structure": {"cell": {"a": 5.36, "b": 13.459, "c": 7.891}, "sites": [["Zr", "2a", 0, 0, 0], ["Zr", "4d", 0, 0.1232, 0.3801], ["Zr", "4e", 0.5, 0.1247, 0.131], ["Ti", "2b", 0.5, 0, 0.5186], ["Ti", "8f", 0.2504, 0.1673, 0.7563], ["Ge", "2a", 0, 0, 0.6513], ["Ge", "2b", 0.5, 0, 0.8555], ["Ge", "4d", 0, 0.1988, 0.0576], ["Ge", "4e", 0.5, 0.1936, 0.456]], "relaxed_in": "r²SCAN", "before_relaxation": {"source": "a calculated one from the Alexandria database", "space_group": "Amm2", "cell": {"a": 5.37, "b": 13.511, "c": 7.919}, "sites": [["Zr", "2a", 0, 0, 0], ["Zr", "4d", 0, 0.1226, 0.3782], ["Zr", "4e", 0.5, 0.1242, 0.1299], ["Ti", "2b", 0.5, 0, 0.5164], ["Ti", "8f", 0.2504, 0.1673, 0.7552], ["Ge", "2a", 0, 0, 0.6509], ["Ge", "2b", 0.5, 0, 0.8532], ["Ge", "4d", 0, 0.1993, 0.0559], ["Ge", "4e", 0.5, 0.1939, 0.4551]]}}, "values": {"formation_energy_eV_per_atom": -0.845, "energy_above_hull_meV_per_atom": 12, "cohesive_energy_eV_per_atom": 5.54, "band_gap_eV": 0.0, "states_at_fermi_level_per_eV_per_atom": 0.49, "unenhanced_sommerfeld_coefficient_mJ_per_K2_per_mol_of_atoms": 1.16, "density_g_per_cm3": 6.6, "volume_Å3_per_atom": 17.79, "magnetic_order": "none", "dimensions_of_bonding": 3, "is_polar": true, "nearest_neighbours_Å": {"Ti–Ge": 2.65, "Ti–Ti": 2.68, "Zr–Ge": 2.71}, "neighbours": {"Zr1": "5 Ge (2 at 2.71, 1 at 2.75 and 2 at 2.91 Å), 4 Ti at 3.25 Å and 6 Zr (4 at 3.33 and 2 at 3.43 Å)", "Zr2": "5 Ge at 2.71 to 2.91 Å, 6 Ti (2 at 3.27, 2 at 3.31 and 2 at 3.34 Å) and 4 Zr (3 at 3.32 and 1 at 3.43 Å)", "Zr3": "5 Ge at 2.73 to 2.92 Å, 5 Ti (2 at 3.26, 2 at 3.30 and 1 at 3.49 Å) and 5 Zr (2 at 3.32, 2 at 3.33 and 1 at 3.36 Å)", "Ti1": "5 Ge (2 at 2.65, 1 at 2.66 and 2 at 2.88 Å), 4 Ti at 3.22 Å and 6 Zr (4 at 3.34 and 2 at 3.49 Å)", "Ti2": "3 Ti (2 at 2.68 and 1 at 3.22 Å), 6 Ge at 2.73 to 2.79 Å and 5 Zr at 3.25 to 3.31 Å", "Ge1": "3 Zr (2 at 2.71 and 1 at 2.75 Å), 6 Ti (4 at 2.75 and 2 at 2.88 Å) and 2 Ge at 3.13 Å", "Ge2": "5 Ti (1 at 2.66 and 4 at 2.73 Å), 4 Zr (2 at 2.75 and 2 at 2.91 Å) and 2 Ge at 3.13 Å", "Ge3": "5 Zr at 2.71 to 2.92 Å and 4 Ti (2 at 2.74 and 2 at 2.76 Å)", "Ge4": "5 Ti (1 at 2.65, 2 at 2.74 and 2 at 2.79 Å) and 4 Zr (1 at 2.73, 1 at 2.81 and 2 at 2.91 Å)"}, "lowest_mixture_of_other_formulas": [{"formula": "ZrTiGe", "space_group": "P4/nmm", "share_of_atoms": 0.469, "formation_energy_eV_per_atom": -0.831, "structure_is_from": "our own calculations"}, {"formula": "Zr2Ti3Ge4", "space_group": "P2_1/c", "share_of_atoms": 0.281, "formation_energy_eV_per_atom": -0.891, "structure_is_from": "Alexandria"}, {"formula": "Zr3Ti2Ge3", "space_group": "P6_3/mcm", "share_of_atoms": 0.25, "formation_energy_eV_per_atom": -0.871, "structure_is_from": "OQMD"}], "energy_above_that_mixture_meV_per_atom": 12}, "notes_on_the_results": {"notes": ["The relaxed crystal is itself among the listed phases, one from Alexandria.", "No lower state came from starting with parallel or opposed spins."]}, "run_times": {"relaxation_and_ground_state": ["The learned potential PET-MAD, first guess at the structure, which DFT may not use (16 atoms): 14 s on 4 vCPUs (AMD EPYC).", "r²SCAN single point, 3 runs (16 atoms): from 21 s (120 k-points, light settings) to 94 s (45 k-points, spin-polarised) on 4 vCPUs (AMD EPYC), summing to 2.3 min.", "r²SCAN single point, 9 runs: from 13 s (16 atoms, 120 k-points, spin-polarised, light settings) to 55 s (32 atoms, 72 k-points, spin-polarised, light settings) on 16 vCPUs (AMD EPYC), summing to 4.0 min.", "r²SCAN relaxation (16 atoms, 175 k-points, 5 steps): 28 s on 16 vCPUs (AMD EPYC).", "r²SCAN single point with band energies (16 atoms, 150 k-points, bands at 137 k-points): 28 s on 16 vCPUs (AMD EPYC).", "Together these used 90 vCPU-minutes."]}}